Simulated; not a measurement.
{"formula": "CuInO2", "space_group": "P6_3/mmc", "property": "point defect", "of": {"defect": "N on O's site"}, "method": {"name": "r²SCAN supercell at one k-point, searched from several starting structures in PBEsol, corrected for its size, and set against HSE06's band edges", "program": "VASP 6.6.1, with our DFT code for the band edges and the permittivity, and pydefect 0.10.1 for the correction", "known_error": "Twenty-four acceptors' levels were 0.26 eV from measured ones on average, and mostly too deep, and localised holes were up to 0.8 eV too deep; formation energies were 0.5 eV off for Schottky and Frenkel pairs, nearly all in halides, and a like calculation of neutral oxygen vacancies was 0.8 eV off."}, "notes": ["Charges from +1 to −1 were calculated, in a supercell of 72 atoms whose images lie 9.9 Å apart. There, at one mean-value k-point, away from Γ, VASP relaxed eight defect structures with PBEsol, and then, with r²SCAN, the best at each charge that the defect held. A relaxation stops, often at its first step in the second functional, once it is predicted to gain under 4 meV more in the first or 8 meV in the second, and that gain is counted. One that runs out of steps may have up to 50 meV left. The size correction (after Kumagai and Oba) uses a static permittivity of 6.7 to 9.0 by axis.", "N₂ and O₂ are taken as no richer than at 1000 K and 1 bar, and all else is at 0 K.", "Only the nearest neighbours are listed, so longer bonds may be left out.", "The remaining notes are on the crystal's structure and ground state.", "r²SCAN binds monovalent Cu in oxides too weakly against divalent Cu and the metal, by about 0.1 eV for each Cu atom in our test against measurement. So it makes Cu₂O unstable against CuO and Cu, though the real one is stable.", "r²SCAN puts Cu's and Ag's filled d levels too high, so such a compound's gap is typically 0.8 to 1.5 eV too narrow, and can close."], "caution": "Some of these results are doubtful; see the notes after them.", "values": {"host_band_gap_eV": 1.68, "stable_charges": [0, -1], "further_charges_may_be_stable": true, "transition_levels": [{"charges": "0/-1", "above_valence_band_eV": 0.65, "below_conduction_band_eV": 1.04, "kind": "hole localised at the defect"}], "formation_energy_with_fermi_level_at_valence_band_top_eV": {"0": 3.76, "-1": 4.4}, "formation_energy_with_fermi_level_in_mid_gap_eV": 3.56, "growth_for_these_energies": {"favours_the_defect": "most", "chemical_potentials_from_elements_at_0_K_eV": {"N": -1.03, "O": -1.54}, "in_equilibrium_with": ["the phases into which the crystal would decompose, in its place", "elemental Cu", "N₂ gas at 1000 K and 1 bar", "solid CuO from the Materials Project"]}, "unpaired_electrons": {"0": 1, "-1": 0}}, "structure": {"cell": {"a": 3.307, "c": 11.545}, "sites": [["Cu", "2c", "1/3", "2/3", 0.25], ["In", "2a", 0, 0, 0], ["O", "4f", "1/3", "2/3", 0.0916]], "relaxed_in": "r²SCAN", "starting_structure": "a calculated one from the Open Quantum Materials Database"}, "ground_state": {"method": "r²SCAN", "program": "our DFT code", "energy_above_hull_meV_per_atom": 21, "magnetic_order": "none"}, "notes_on_the_results": {"notes": ["Aligned by the mean electrostatic potential, HSE06's valence-band top lies 0.79 eV below r²SCAN's, and its conduction-band bottom 0.20 eV above r²SCAN's, whose gap is 0.69 eV with the supercell's settings. Unless it is said below, a deep level stays put while those edges move, so its depth changes by that edge's shift.", "At the level (0/−1) the hole is localised on a single Cu (one with 1 N and 1 O neighbours). Its energy is taken from the orbital that it empties, in the distorted cell with that orbital filled, since r²SCAN would spread it out, and moves with the valence-band top from r²SCAN to HSE06. In our tests holes that spread this far over their neighbours came out 0.2 to 0.3 eV too deep in a cell of the usual size. It isn't known whether the defect can turn positive, since no starting structure put a second hole into the first one's distortion.", "At a charge of −1, it has 1 Cu at 1.80 Å and 3 In at 2.13 Å, where O had 1 Cu at 1.83 Å and 3 In at 2.18 Å. At a charge of 0 the defect has the localised hole. 33% of its orbital is on one Cu, with 36% in all on five more Cu, up to 5.7 Å away. The first Cu's bond to N, of 1.80 Å, shortens by 0.01 Å, and its bond to O, of 1.85 Å, hardly changes.", "These energies put the crystal 21 meV per atom above its competing phases of other formulas, which is within the functional's error, so it is taken as level with them, which narrows the chemical potentials' range or fixes them.", "The following capture's numbers are only for information, and aren't settled, since the carrier is loosely trapped, and in GaN such a one's emission came out 0.8 eV too low. At a charge of 0 the defect can capture an electron from the conduction-band bottom, which frees 1.04 eV. The atoms then move, by 0.9 amu^½ Å in mass-weighted distance, and give 0.20 eV to phonons, so the emission peaks at 0.83 eV. Of that relaxation, 0.14 eV is the correction for the cell's size, mostly for the ions' polarisation beyond it. The motion and its forces are only those within the cell. They relax too little within the cell for the phonons' energy to be told from noise, but by a classical estimate the band is 0.24 eV wide at half its height at 300 K. As it came, that energy is 71 meV, for a Huang–Rhys factor of 2.9, which is only for information. The two states' parabolas cross 0.85 eV up, which is the classical barrier to capture without light. Any error in HSE06's gap passes into these energies."]}, "run_times": {"this_property": ["Our DFT code, r²SCAN single point (8 atoms, 98 k-points): 5 s on 4 vCPUs (AMD EPYC).", "Our DFT code, HSE06 single point with band energies (8 atoms, 192 k-points, bands at 2 k-points): 37 s on 16 vCPUs (AMD EPYC).", "Our DFT code, r²SCAN single point with band energies (8 atoms, 243 k-points, bands at 4 k-points): 5 s on 4 vCPUs (AMD EPYC).", "Our DFT code, r²SCAN DFPT Γ-point phonons, permittivity and Born charges with their ground state (8 atoms, 300 k-points, further k-points of its own for the field's response): 36 s on 16 vCPUs (AMD EPYC).", "pydefect, finite-size charge corrections, 11 runs: 2 to 3 s each on 4 vCPUs (Intel Xeon), summing to 24 s.", "Its runs, timed or not, include those on the perfect crystal, and any on an element, but not those behind its hull of competing phases."]}}